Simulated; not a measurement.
{"formula": "Ba4YSn3O12", "space_group": "Im-3m", "property": "electric field gradients and quadrupole couplings", "method": {"name": "r²SCAN", "program": "dft", "known_error": "In our tests on 74 crystals, none a known magnet or with a U, 83 quadrupole couplings lay typically 10% from the measured ones, but small ones can be far off, and in four salts with nearly degenerate d orbitals Fe's Mössbauer splittings were mostly 1.6 to 3 times too large."}, "notes": ["The gradients are for atoms at rest. Vzz is the tensor's principal value of largest size. A coupling is the size of eQVzz/h, for the isotope's tabulated quadrupole moment Q (Stone, IAEA, INDC(NDS)-0833, 2021). A site's number counts its element's sites in the structure's order.", "Spin–orbit coupling is left out, which can move the gradients at and beside Sn. In our tests it moved some heavy elements' by next to nothing, and Bi's in Bi₂Se₃ by over half.", "The gradients are those of the magnetic state, whose order, uneven filling of the orbitals or slight distortion can give a site a gradient or an asymmetry that the structure's symmetry forbids. Where it makes a site's atoms differ, the largest is given. An NQR line leaves out the hyperfine field of that order, which would split it.", "The remaining notes are on the crystal's structure and ground state.", "Without a U, r²SCAN can turn an insulating oxide or halide with moments into a metal.", "r²SCAN can give a metal moments that are too large, or that the real one lacks, and can choose the wrong order."], "caution": "Some of these results are doubtful; see the notes after them.", "values": {"sites": {"Ba": {"Vzz_1e21_V_per_m2": 2.11, "asymmetry": 0.0, "isotope": "137Ba", "quadrupole_coupling_size_MHz": 12.0, "highest_NQR_line_MHz": 6.02}, "Y": {"Vzz_1e21_V_per_m2": 0.0}, "Sn": {"Vzz_1e21_V_per_m2": -13.9, "asymmetry": 0.0}, "O1": {"Vzz_1e21_V_per_m2": 7.54, "asymmetry": 0.0, "Vzz_axis": "along ⟨100⟩ (towards a neighbouring Sn)", "isotope": "17O", "quadrupole_coupling_size_MHz": 4.66, "highest_NQR_line_MHz": 1.4}, "O2": {"Vzz_1e21_V_per_m2": 4.16, "asymmetry": 0.0, "Vzz_axis": "along ⟨100⟩ (along its bonds to Sn and Y)", "isotope": "17O", "quadrupole_coupling_size_MHz": 2.58, "highest_NQR_line_MHz": 0.773}}}, "structure": {"cell": {"a": 8.41}, "sites": [["Ba", "8c", 0.25, 0.25, 0.25], ["Y", "2a", 0, 0, 0], ["Sn", "6b", 0, 0.5, 0.5], ["O", "12d", 0.25, 0, 0.5], ["O", "12e", 0.262, 0, 0]], "relaxed_in": "r²SCAN", "starting_structure": "a calculated one from the Alexandria database"}, "ground_state": {"method": "r²SCAN", "program": "dft", "energy_above_hull_meV_per_atom": 22, "magnetic_order": "ferromagnetic", "kind_of_order_is_decided_in_this_method": false}, "notes_on_the_results": {"notes": ["By Löwdin's projections, O1's p orbital along the axis of Vzz holds 1.55 electrons, and the two across it 1.74 each on average; O2's p orbital along the axis of Vzz holds 1.59 electrons, and the two across it 1.71 each on average. These counts move charge from anions to cations, so they compare only between sites with like neighbours, and to about 0.03 electron. In our tests an imbalance of under 0.2 electron followed the gradient poorly.", "At Ba and Sn, a coarser mesh of k-points may change the gradient by up to a quarter, or by 0.04 × 10²¹ V/m² where it is small.", "The remaining notes are on the crystal's structure and ground state.", "The magnetic order is undecided, since the lowest states are too close to rank with confidence.", "The ground state's Fermi level lies about 0.2 eV below a gap of about 3.5 eV, with 1 hole between them for every 20 atoms. A functional without exact exchange, or a high symmetry, can spread out a carrier that the real crystal traps."]}, "run_times": {"this_property": ["r²SCAN single point with electric field gradients, 2 runs (20 atoms, spin-polarised): 18 s (7×7×7 k-mesh) and 29 s (9×9×9 k-mesh) on 16 vCPUs (AMD EPYC).", "r²SCAN single point (20 atoms, 7×7×7 k-mesh, spin-polarised): 21 s on 16 vCPUs (AMD EPYC).", "Together these used 18 vCPU-minutes."]}}